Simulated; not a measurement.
{"material": "amorphous SiO₂/largely crystalline HfO₂ with an oxide layer of 75% Lu and 25% Ho", "family": "dipole layers between amorphous silica and largely crystalline hafnia", "design": {"dopant": "Ho", "codopant": "Lu", "share": 75}, "added_cations_1e14_per_cm2": {"Ho": 1.81, "Lu": 5.44}, "method": "Learned potentials made this structure. NEP89 quenched the two films, and PET-MAD relaxed them, and then, with every mass set to 25 u, melted the middle of the stack at 5000 K, held it at 3200 K for 4.5 ps, cooled it to 1400 K in 9 ps and then to 100 K, and relaxed it. r²SCAN in our DFT code at 500 eV (PAW, Γ point, dipole correction) then relaxed it for up to 12 steps, towards 0.12 eV/Å. Atoms tagged 0 stayed where the potentials put them, and those tagged 2 moved as one body. The undoped stacks' and crystalline oxides' values were calculated beforehand in our DFT code, with the same PAW files. A threshold shift is the vacuum step of a blank, which is the same stack with a layer of HfO₂, less this stack's. The learned potential is poor for open 4f shells, so it melted Y in place of Ho, and only the DFT relaxation tells the two apart. There Ho is trivalent, with its 4f electrons held in the core, so their levels are left out of the gap.", "check_against_measurements": "This method missed its check: for six elements, differences between mean shifts were 0.32 V off, where 0.25 was allowed and predicting no change gives 0.44. That supports a large change's direction, and not its size. The other quantities are unchecked. No measured shift was compared for Ho. No measured shift was compared for Lu.", "limits": "There is no silicon channel, gate metal or fixed charge, and the layer was put at the interface by hand. The potentials have no explicit long-range electrostatics. PET-MAD's energies favour large dipoles more than r²SCAN's do, so it probably exaggerates differences between layers. The slab's free faces can set its gap. The melt's height is fixed by an assumed volume for each oxide, which the added thickness mostly repeats.", "note": "This is one small glass. Its step scatters from glass to glass by 0.6 to 1.2 V, depending on the layer, so only the mean of many is a prediction. A state's shares are as our DFT code divides it among the atoms, and another division would give other shares.", "caution": "Some of these results are doubtful; see the notes after them.", "zero_of_the_shifts": "The blank only adds HfO₂ to HfO₂, which should shift nothing, yet its vacuum step lies 0.26 ± 0.05 V from that of the stack with no layer, for an unknown cause. So the zero of these shifts is unsure by about that much, and those from the blank were mostly more negative than the measured ones. This layer's mean shift is negative from the blank and positive from the stack with no layer, so the calculation doesn't show which way it moves a threshold.", "threshold_shift_of_all_cells_V": {"mean": -0.136, "standard_error": 0.077, "cells": 128, "mean_from_the_stack_with_no_layer": 0.129}, "r2SCAN": {"vacuum_step_hafnia_less_silica_eV": -2.225, "slab_gap_eV": 3.514, "highest_filled_state_shares": {"Si": 0.01, "O": 0.92, "Hf": 0.02, "Lu": 0.03, "Ho": 0.02}, "lowest_empty_state_shares": {"Si": 0.0, "O": 0.38, "Hf": 0.61, "Lu": 0.0, "Ho": 0.0}, "threshold_shift_V": 0.62, "largest_force_left_eV_per_angstrom": 0.116, "dopants": {"Ho": {"effective_coordination_number": 4.55, "oxygen_bond_angstrom": 2.23, "share_of_its_oxygens_on_Si": 0.62, "share_of_its_oxygens_on_Hf": 0.38}, "Lu": {"effective_coordination_number": 5.63, "oxygen_bond_angstrom": 2.225, "share_of_its_oxygens_on_Si": 0.57, "share_of_its_oxygens_on_Hf": 0.5}}, "Si_O_Si_bridges": 38, "oxygens_on_one_Si": 20, "O_O_bonds": 0}, "structure_from_the_learned_potentials": {"cell_angstrom": [10.5, 10.5, 29.0], "elements": "Si Si O O Si O O Si O Si Si Si O O O O Si Si O O O O Si O O O O O Si O Si O O O O O Si O Si O Si O O O O O O O O O Si O Si Si Si Si O Si O O O O O Si Si O O O O O O Si O Hf O Hf O O O O O O O O O Hf O Hf Hf O O O O O O Hf Hf O Hf Hf O O O O O O Hf Hf O Hf Hf Hf O O Hf O Hf O O Hf O Hf O O Hf Hf O Hf O O O O O O Hf O O O O Hf O Hf O O O Lu O O O O O O Lu Ho Lu O O O O O Lu Lu Lu Ho", "tags": "01100001000110100010110101011010010101101011100000010111000111101101010122212111112121121221121211112112222111212221222222221211222111221122111111111111111111111111", "positions_angstrom": [[4.136, 7.156, 6.282], [5.047, 7.296, 14.234], [8.43, 6.029, 11.229], [8.192, 3.64, 8.6], [0.783, 10.255, 5.934], [3.46, 0.611, 8.966], [5.888, 6.121, 8.5], [2.318, 3.079, 16.331], [10.328, 5.417, 7.878], [1.398, 2.364, 6.427], [1.23, 7.497, 5.853], [3.322, 4.773, 14.407], [2.922, 10.226, 13.936], [1.045, 3.868, 6.003], [0.575, 6.496, 10.254], [9.166, 0.664, 8.799], [3.33, 0.616, 7.358], [4.938, 7.411, 8.897], [7.088, 1.296, 13.96], [4.761, 0.127, 6.819], [3.16, 1.92, 11.274], [1.658, 6.125, 19.109], [5.347, 4.935, 7.478], [3.058, 9.83, 11.304], [4.253, 4.158, 8.387], [6.633, 7.163, 14.053], [7.31, 9.97, 7.034], [9.6, 6.8, 14.112], [10.076, 2.665, 11.961], [4.71, 5.647, 6.162], [9.534, 7.088, 10.722], [0.608, 2.029, 7.808], [0.932, 1.259, 5.298], [1.109, 0.654, 10.025], [3.703, 7.352, 7.84], [1.066, 3.224, 12.285], [5.804, 9.42, 7.103], [5.279, 0.106, 12.488], [2.568, 3.366, 11.798], [8.168, 1.87, 6.653], [10.479, 1.508, 9.215], [9.794, 10.191, 6.53], [0.746, 7.366, 16.908], [4.517, 5.758, 14.064], [9.572, 8.292, 11.893], [0.265, 6.257, 5.409], [1.03, 7.616, 7.482], [5.348, 8.243, 6.035], [2.071, 10.156, 6.952], [5.714, 8.797, 8.606], [7.937, 3.423, 7.026], [5.526, 4.194, 10.816], [8.584, 0.428, 7.277], [2.694, 0.595, 10.386], [4.307, 4.878, 9.985], [9.779, 8.287, 13.559], [6.418, 3.913, 6.85], [10.377, 4.962, 6.316], [2.784, 7.264, 5.425], [4.293, 6.576, 10.172], [4.373, 7.888, 15.6], [9.372, 7.623, 9.156], [2.871, 4.442, 10.65], [0.256, 6.779, 8.647], [3.929, 9.739, 12.732], [4.318, 8.184, 13.03], [2.973, 2.084, 6.729], [7.128, 1.911, 11.251], [0.846, 8.879, 5.082], [9.916, 1.196, 12.647], [8.918, 4.305, 6.071], [0.748, 7.364, 18.53], [3.569, 0.377, 23.854], [10.189, 7.375, 22.39], [6.055, 2.125, 22.09], [8.487, 5.608, 19.563], [6.053, 5.624, 22.097], [9.929, 7.381, 19.594], [4.973, 2.104, 18.303], [6.768, 3.359, 16.658], [9.764, 5.262, 18.054], [6.782, 0.653, 16.536], [0.804, 9.123, 22.098], [7.065, 8.917, 17.896], [0.802, 5.626, 22.103], [8.369, 10.124, 16.079], [9.018, 4.364, 15.04], [2.276, 2.126, 23.482], [5.895, 7.378, 18.555], [8.818, 3.874, 23.859], [8.778, 2.13, 21.894], [9.373, 1.196, 15.566], [9.943, 0.374, 20.244], [3.531, 2.132, 21.898], [10.177, 2.168, 18.341], [10.189, 3.875, 22.387], [3.494, 2.139, 19.694], [2.236, 3.771, 19.936], [7.801, 2.788, 15.122], [8.77, 2.074, 19.832], [6.054, 9.124, 22.095], [1.624, 2.336, 15.136], [9.886, 3.933, 20.303], [3.53, 9.123, 21.901], [3.567, 3.874, 23.856], [8.776, 5.624, 21.902], [2.275, 5.624, 23.487], [3.313, 9.303, 19.836], [4.675, 0.363, 20.243], [5.888, 0.244, 18.228], [2.275, 9.123, 23.485], [0.78, 0.359, 18.154], [8.818, 0.378, 23.849], [8.816, 7.375, 23.86], [7.524, 9.123, 23.483], [4.385, 7.393, 20.182], [10.192, 0.375, 22.382], [6.376, 3.874, 23.908], [3.526, 5.624, 21.9], [7.526, 2.126, 23.479], [3.566, 7.374, 23.855], [4.942, 0.376, 22.384], [6.379, 0.377, 23.908], [1.126, 3.873, 23.914], [0.667, 3.937, 18.655], [7.524, 5.624, 23.485], [7.256, 7.328, 20.025], [5.95, 4.019, 18.221], [1.129, 0.376, 23.908], [1.126, 7.377, 23.918], [6.376, 7.375, 23.911], [1.373, 4.321, 16.832], [7.386, 0.647, 19.48], [2.207, 0.538, 19.667], [4.938, 3.874, 22.383], [8.778, 9.121, 21.9], [4.741, 3.886, 20.214], [7.475, 3.709, 19.53], [0.804, 2.127, 22.095], [4.939, 7.373, 22.384], [3.658, 3.831, 15.753], [3.42, 5.486, 19.838], [8.631, 9.313, 14.172], [4.53, 9.164, 18.268], [1.535, 8.769, 18.937], [7.707, 3.866, 10.526], [7.082, 5.802, 18.066], [6.658, 3.845, 13.81], [4.584, 5.639, 18.228], [9.558, 9.829, 17.725], [2.333, 2.256, 17.778], [0.674, 8.899, 14.072], [2.368, 8.597, 15.44], [5.527, 2.415, 12.612], [0.101, 5.615, 15.664], [8.98, 3.744, 12.339], [3.456, 3.655, 13.14], [1.927, 5.551, 14.527], [1.522, 10.291, 16.44], [10.002, 2.604, 10.308], [8.545, 9.178, 19.609], [0.791, 0.659, 14.358], [7.933, 5.536, 13.456], [7.714, 0.178, 12.368]]}, "structure_after_r2SCAN": {"cell_angstrom": [10.5, 10.5, 29.0], "elements": "Si Si O O Si O O Si O Si Si Si O O O O Si Si O O O O Si O O O O O Si O Si O O O O O Si O Si O Si O O O O O O O O O Si O Si Si Si Si O Si O O O O O Si Si O O O O O O Si O Hf O Hf O O O O O O O O O Hf O Hf Hf O O O O O O Hf Hf O Hf Hf O O O O O O Hf Hf O Hf Hf Hf O O Hf O Hf O O Hf O Hf O O Hf Hf O Hf O O O O O O Hf O O O O Hf O Hf O O O Lu O O O O O O Lu Ho Lu O O O O O Lu Lu Lu Ho", "tags": "01100001000110100010110101011010010101101011100000010111000111101101010122212111112121121221121211112112222111212221222222221211222111221122111111111111111111111111", "positions_angstrom": [[4.136, 7.156, 6.282], [5.252, 7.426, 14.254], [8.293, 6.191, 11.111], [8.192, 3.64, 8.6], [0.783, 10.255, 5.934], [3.46, 0.611, 8.966], [5.888, 6.121, 8.5], [2.258, 3.171, 15.931], [10.328, 5.417, 7.878], [1.398, 2.364, 6.427], [1.23, 7.497, 5.853], [3.443, 5.054, 14.279], [3.049, 10.381, 13.906], [1.045, 3.868, 6.003], [0.493, 6.56, 10.266], [9.166, 0.664, 8.799], [3.33, 0.616, 7.358], [4.938, 7.411, 8.897], [7.261, 1.29, 13.757], [4.761, 0.127, 6.819], [3.114, 1.98, 11.298], [1.456, 6.371, 18.645], [5.347, 4.935, 7.478], [3.104, 9.871, 11.302], [4.253, 4.158, 8.387], [6.806, 7.44, 13.929], [7.31, 9.97, 7.034], [9.663, 6.918, 13.708], [10.096, 2.811, 11.821], [4.71, 5.647, 6.162], [9.438, 7.196, 10.589], [0.608, 2.029, 7.808], [0.932, 1.259, 5.298], [1.108, 0.631, 10.026], [3.703, 7.352, 7.84], [1.045, 3.409, 12.234], [5.804, 9.42, 7.103], [5.376, 0.102, 12.392], [2.552, 3.481, 11.752], [8.168, 1.87, 6.653], [10.498, 1.501, 9.197], [9.794, 10.191, 6.53], [0.671, 7.649, 16.504], [4.804, 5.87, 14.096], [9.505, 8.504, 11.623], [0.265, 6.257, 5.409], [1.03, 7.616, 7.482], [5.348, 8.243, 6.035], [2.071, 10.156, 6.952], [5.714, 8.797, 8.606], [7.937, 3.423, 7.026], [5.449, 4.209, 10.818], [8.584, 0.428, 7.277], [2.693, 0.632, 10.386], [4.265, 4.901, 9.954], [9.884, 8.428, 13.244], [6.418, 3.913, 6.85], [10.377, 4.962, 6.316], [2.784, 7.264, 5.425], [4.298, 6.601, 10.182], [4.74, 7.93, 15.737], [9.337, 7.637, 9.01], [2.795, 4.477, 10.519], [0.256, 6.779, 8.647], [3.998, 9.832, 12.704], [4.258, 8.28, 13.229], [2.973, 2.084, 6.729], [7.107, 1.989, 11.109], [0.846, 8.879, 5.082], [9.907, 1.324, 12.451], [8.918, 4.305, 6.071], [0.579, 7.659, 18.125], [3.397, 0.722, 23.327], [10.017, 7.72, 21.863], [5.883, 2.47, 21.563], [8.25, 6.008, 19.008], [5.881, 5.97, 21.57], [9.77, 7.693, 19.189], [4.814, 2.45, 17.787], [6.983, 3.596, 16.486], [9.627, 5.651, 17.538], [6.795, 1.122, 16.164], [0.632, 9.468, 21.571], [6.9, 9.299, 17.272], [0.63, 5.971, 21.576], [8.22, 10.338, 15.703], [9.052, 4.526, 14.788], [2.104, 2.471, 22.955], [5.61, 7.716, 17.758], [8.646, 4.219, 23.332], [8.606, 2.476, 21.368], [9.46, 1.357, 15.373], [9.756, 0.723, 19.74], [3.359, 2.477, 21.371], [10.011, 2.492, 17.886], [10.017, 4.22, 21.86], [3.32, 2.426, 19.178], [2.093, 4.067, 19.373], [7.892, 2.889, 14.921], [8.566, 2.429, 19.311], [5.882, 9.469, 21.568], [1.797, 2.381, 14.664], [9.705, 4.268, 19.798], [3.358, 9.468, 21.374], [3.395, 4.22, 23.33], [8.604, 5.969, 21.375], [2.103, 5.969, 22.96], [3.17, 9.626, 19.322], [4.532, 0.701, 19.732], [5.73, 0.624, 17.727], [2.103, 9.468, 22.958], [0.607, 0.638, 17.732], [8.646, 0.723, 23.322], [8.644, 7.72, 23.333], [7.352, 9.468, 22.956], [4.21, 7.727, 19.594], [10.02, 0.72, 21.855], [6.204, 4.219, 23.381], [3.354, 5.969, 21.373], [7.354, 2.471, 22.952], [3.394, 7.719, 23.328], [4.77, 0.721, 21.857], [6.207, 0.722, 23.381], [0.954, 4.218, 23.387], [0.465, 4.283, 18.199], [7.352, 5.969, 22.958], [7.056, 7.685, 19.371], [5.805, 4.337, 17.752], [0.957, 0.721, 23.381], [0.954, 7.722, 23.391], [6.204, 7.72, 23.384], [1.185, 4.343, 16.323], [7.204, 0.971, 19.017], [2.02, 0.824, 19.272], [4.766, 4.22, 21.856], [8.606, 9.466, 21.373], [4.574, 4.217, 19.708], [7.27, 4.131, 19.149], [0.632, 2.472, 21.568], [4.767, 7.718, 21.857], [3.618, 4.03, 15.583], [3.271, 5.806, 19.31], [8.844, 9.5, 13.919], [4.324, 9.593, 17.708], [1.381, 9.026, 18.568], [7.609, 3.984, 10.458], [6.882, 6.135, 17.466], [6.686, 3.858, 13.612], [4.374, 5.92, 17.685], [9.423, 10.01, 17.321], [2.208, 2.327, 17.334], [0.849, 8.948, 13.654], [2.437, 8.629, 15.14], [5.56, 2.403, 12.496], [0.102, 5.874, 15.332], [8.973, 3.877, 12.16], [3.484, 3.96, 13.003], [2.193, 6.067, 14.449], [1.43, 10.354, 16.12], [10.102, 2.699, 10.191], [8.312, 9.488, 19.119], [0.762, 0.696, 14.164], [7.909, 5.637, 13.294], [7.837, 0.262, 12.091]]}, "notes_on_the_results": {"known_limit": "Where our DFT code holds a lanthanide's 4f shell in the core, it uses pslibrary's PAW files with an added f projector. That projector was set by agreement with VASP, so a repeat in VASP isn't wholly independent. "}, "run_times": ["melt and quench of 2 cells with the learned potential PET-MAD, 64 runs (164 atoms): 2,231 to 6,120 s each on 4 vCPUs (AMD EPYC, Intel Xeon).", "r²SCAN relaxation in our DFT code, 128 runs (164 atoms): 119 to 1,340 s each on 16 vCPUs (AMD EPYC, Intel Xeon).", "HSE06 single point in our DFT code, 4 runs (164 atoms): 562 to 1,025 s each on 16 vCPUs (AMD EPYC, Intel Xeon)."]}